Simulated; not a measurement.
{"formula": "Y4ZrIr5", "space_group": "P4/mmm", "property": "plasma frequency and Fermi velocity", "method": {"name": "r²SCAN", "program": "The DFT code and BoltzTraP2 26.3.1", "known_error": "In our tests on 28 metals, its plasma frequencies missed the measured ones by 13% in the median and were mostly too high, most of all in the magnets Fe and FeSn, at 1.7 and 2.6 times the measured."}, "notes": ["BoltzTraP2 interpolated the bands from 675 irreducible k-points. The sums over the Fermi surface are at 300 K, without spin–orbit coupling. The plasma frequency is Drude's, unscreened. All electrons are taken to have one mean free path λ, which isn't calculated. Correlations that make electrons heavier are left out."], "values": {"plasma_frequency_eV": 3.89, "rms_fermi_velocity_1e5_m_per_s": 5.23, "resistivity_times_mean_free_path_1e-16_ohm_m2": 19.4, "lowest_plasma_frequency_eV": 2.82, "highest_plasma_frequency_eV": 5.42, "resistivity_times_mean_free_path_along_best_axis_1e-16_ohm_m2": 11.4, "resistivity_times_mean_free_path_along_worst_axis_1e-16_ohm_m2": 30.0}, "structure": {"cell": {"a": 3.327, "c": 17.658}, "sites": [["Y", "2g", 0, 0, 0.1973], ["Y", "2g", 0, 0, 0.3991], ["Zr", "1a", 0, 0, 0], ["Ir", "1d", 0.5, 0.5, 0.5], ["Ir", "2h", 0.5, 0.5, 0.0873], ["Ir", "2h", 0.5, 0.5, 0.2961]], "relaxed_in": "r²SCAN", "starting_structure": "a calculated one from the Alexandria database"}, "ground_state": {"method": "r²SCAN", "program": "dft", "energy_above_hull_meV_per_atom": 19, "magnetic_order": "none"}, "notes_on_the_results": {"notes": ["The plasma frequency is 2.82 eV in the ab plane and 5.42 along c, with a root mean square of 3.89. On their own k-mesh, these sums have 0.41 states per eV and atom at the Fermi level.", "The resistivity times λ is 30.0 × 10⁻¹⁶ Ω m² in the ab plane and 11.4 along c, with a harmonic mean of 19.4."]}, "run_times": {"this_property": ["r²SCAN single point with band energies (10 atoms, 288 k-points, bands at 56 k-points): 22 s on 4 vCPUs (AMD EPYC).", "r²SCAN single point with band energies, 6 runs (10 atoms, 288 k-points): from 11 s (bands at 128 k-points) to 23 s (bands at 675 k-points) on 16 vCPUs (AMD EPYC), summing to 1.8 min.", "BoltzTraP2, band interpolation and Boltzmann transport, 4 runs (10 atoms, 12 bands): from 17 s (56 irreducible k-points) to 19 s (675 irreducible k-points) on 4 vCPUs (AMD EPYC), summing to 73 s.", "Together these used 35 vCPU-minutes."]}}